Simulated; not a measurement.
{"formula": "BaPtAg", "space_group": "P-6m2", "property": "plasma frequency and Fermi velocity", "method": {"name": "r²SCAN", "program": "The DFT code and BoltzTraP2 26.3.1", "known_error": "In our tests on 28 metals, its plasma frequencies missed the measured ones by 13% in the median and were mostly too high, most of all in the magnets Fe and FeSn, at 1.7 and 2.6 times the measured."}, "notes": ["BoltzTraP2 interpolated the bands from 192 irreducible k-points. The sums over the Fermi surface are at 300 K, without spin–orbit coupling. The plasma frequency is Drude's, unscreened. All electrons are taken to have one mean free path λ, which isn't calculated. Correlations that make electrons heavier are left out."], "structure": {"cell": {"a": 4.651, "c": 4.373}, "sites": [["Ba", "1a", 0, 0, 0], ["Pt", "1d", "1/3", "2/3", 0.5], ["Ag", "1f", "2/3", "1/3", 0.5]], "relaxed_in": "r²SCAN", "starting_structure": "a calculated one from the Alexandria database"}, "values": {"plasma_frequency_eV": 3.97, "rms_fermi_velocity_1e5_m_per_s": 7.16, "resistivity_times_mean_free_path_1e-16_ohm_m2": 22.4, "lowest_plasma_frequency_eV": 2.48, "highest_plasma_frequency_eV": 4.53, "resistivity_times_mean_free_path_along_best_axis_1e-16_ohm_m2": 16.8, "resistivity_times_mean_free_path_along_worst_axis_1e-16_ohm_m2": 67.1}, "ground_state": {"method": "r²SCAN", "program": "dft", "energy_above_hull_meV_per_atom": 92, "magnetic_order": "none"}, "notes_on_the_results": {"notes": ["The plasma frequency is 4.53 eV in the ab plane and 2.48 along c, with a root mean square of 3.97. On their own k-mesh, these sums have 0.32 states per eV and atom at the Fermi level.", "The resistivity times λ is 16.8 × 10⁻¹⁶ Ω m² in the ab plane and 67.1 along c, with a harmonic mean of 22.4."]}, "run_times": {"this_property": ["r²SCAN single point with band energies, 3 runs (3 atoms, 9×9×9 k-mesh): from 9 s (bands at 84 k-points) to 39 s (bands at 320 k-points) on 4 vCPUs, summing to 58 s.", "BoltzTraP2, band interpolation and Boltzmann transport, 2 runs (3 atoms, 2 bands): 6 s (192 irreducible k-points) and 7 s (84 irreducible k-points) on 4 vCPUs (AMD EPYC).", "Together these used 4.7 vCPU-minutes."]}}